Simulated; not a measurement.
{"formula": "CaCuSb", "space_group": "P6_3/mmc", "property": "band gap", "method": {"name": "HSE06, without phonons or spin–orbit coupling, but for the values that name the coupling", "program": "dft", "known_error": "In our tests on 80 compounds of Cu or Ag, HSE06 missed the measured gap by 0.35 eV on average, and was usually too narrow."}, "notes": ["The change that spin–orbit coupling makes to the gap is from HSE06 made self-consistent with it."], "caution": "The crystal's structure or ground state is in some doubt; see the notes after the results.", "values": {"band_gap_eV": 0.29, "gap_type": "indirect", "valence_top_at": "Γ", "conduction_bottom_at": "M", "least_direct_gap_eV": 1.19, "least_direct_gap_at": "Γ", "band_gap_with_spin_orbit_eV": 0.1, "least_direct_gap_with_spin_orbit_eV": 1.0}, "structure": {"cell": {"a": 4.432, "c": 8.24}, "sites": [["Ca", "2a", 0, 0, 0], ["Cu", "2c", "1/3", "2/3", 0.25], ["Sb", "2d", "1/3", "2/3", 0.75]], "relaxed_in": "r²SCAN", "starting_structure": "a calculated one from the Open Quantum Materials Database"}, "ground_state": {"method": "r²SCAN", "program": "dft", "energy_above_hull_meV_per_atom": 0, "band_gap_eV": 0.0, "band_gap_with_spin_orbit_eV": 0.0, "magnetic_order": "none"}, "notes_on_the_results": {"notes": ["The remaining notes are on the crystal's structure and ground state.", "The crystal's relaxation began in space group P6_3mc with 6 atoms in the primitive cell, and ended within 0.03 Å of the higher symmetry of space group P6_3/mmc.", "The ground state's bands, in r²SCAN, touch or overlap only slightly, and that functional can close a real gap.", "Spin–orbit coupling takes the ground state's density of states at the Fermi level from 0.02 to 0.06 per eV per atom."]}, "run_times": {"this_property": ["HSE06 single point with band energies (6 atoms, 144 k-points, bands at 1 k-point): 18 s on 16 vCPUs (AMD EPYC).", "HSE06+SOC single point (6 atoms, 144 k-points): 98 s on 16 vCPUs (AMD EPYC).", "Together these used 31 vCPU-minutes."]}}